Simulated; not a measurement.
{"formula": "Sr2GaNbO6", "space_group": "I4/m", "property": "effective masses", "method": {"name": "r²SCAN without spin–orbit coupling or phonons, as the bare bands' conductivity masses, averaged over each edge's carriers at 300 K", "program": "The DFT code and BoltzTraP2 26.3.1", "known_error": "In our tests against HSE06 with spin–orbit coupling, r²SCAN's mean masses were 8% off for the electrons of 12 semiconductors and 13% off for the holes of nine, which were mostly too light."}, "notes": ["A carrier's mass is the harmonic mean over directions.", "The distance to the next band is the least at one k-point, among the states within 0.1 eV of the edge.", "The remaining notes are on the crystal's structure and ground state.", "In a wide-gap oxide of Ti, V, Nb, Ta, Mo or W, the gap in r²SCAN is typically 0 to 15% below the measured edge of absorption, by our tests."], "values": {"electron_mass_mₑ": 1.9, "electron_masses_by_direction_mₑ": {"in the ab plane": 2.5, "along c": 1.3}, "electron_density_of_states_mass_mₑ": 5.6, "effective_density_of_conduction_states_at_300_K_per_cm3": 3.3e+20, "conduction_bottom_at": "Γ", "distance_to_the_next_conduction_band_eV": 0.0, "hole_mass_mₑ": 1.9, "hole_masses_by_direction_mₑ": {"in the ab plane": 2.7, "along c": 1.1}, "hole_density_of_states_mass_mₑ": 6.6, "effective_density_of_valence_states_at_300_K_per_cm3": 4.2e+20, "valence_top_at": "Γ", "distance_to_the_next_valence_band_eV": 0.0}, "structure": {"cell": {"a": 5.562, "c": 7.928}, "sites": [["Sr", "4d", 0, 0.5, 0.25], ["Ga", "2a", 0, 0, 0], ["Nb", "2b", 0, 0, 0.5], ["O", "4e", 0, 0, 0.2501], ["O", "8h", 0.2219, 0.2778, 0]], "relaxed_in": "r²SCAN", "starting_structure": "a calculated one from the Materials Cloud three-dimensional crystals database, as copied in the data set Massive Atomic Diversity"}, "ground_state": {"method": "r²SCAN", "program": "dft", "energy_above_hull_meV_per_atom": 0, "magnetic_order": "none"}, "notes_on_the_results": {"notes": ["Two bands meet at the conduction bottom.", "Two bands meet at the valence top."]}, "run_times": {"this_property": ["r²SCAN single point with band energies, 2 runs (10 atoms, 4×4×4 k-mesh): 4 s (bands at 1 k-point) and 5 s (bands at 67 k-points) on 4 vCPUs.", "r²SCAN single point with band energies, 4 runs (10 atoms, 4×4×4 k-mesh): from 5 s (bands at 320 k-points) to 7 s (bands at 261 k-points) on 16 vCPUs (AMD EPYC), summing to 24 s.", "BoltzTraP2, band interpolation and Boltzmann transport (10 atoms, 7 bands, 583 irreducible k-points): 9 s on 4 vCPUs (Intel Xeon).", "Together these used 7.6 vCPU-minutes."]}}